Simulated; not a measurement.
{"material": "amorphous B₅₈Si₃₂P₁₀ oxide", "family": "silicate glasses and oxynitrides", "design": {"base": "B", "second": "Si", "second_percent": 32, "third": "P", "third_percent": 10, "fourth": null, "fourth_percent": 0, "nitrogen": 0}, "nominal_atomic_percent": {"B": 21.01, "O": 63.77, "P": 3.62, "Si": 11.59}, "method": "One cell of this glass, which learned potentials quenched from the melt and DFT then relaxed. One cell's values scatter about the glass's. Springs kept the hot anions from pairing. So fast a quench leaves more disorder than a real glass has, and the composition may really crystallise or unmix. VASP then calculated the cells in r²SCAN+rVV10 at one k-point, without spin. A cell counts as relaxed if no force is over 0.15 eV/Å. A learned potential proposes how the ions follow a strain or a field, and directions in which it slides are pinned. That can leave one cell's modulus a fifth too high. The moduli are Voigt's averages, an upper bound. Neighbours are counted within 1.32 times the cation's usual distance to its three nearest anions, and their means are over the cations. The mean bond length averages each kind of bond's median. The formation energy is from the elements' crystals and molecules, whose runs had their own cutoff and k-meshes, with no correction. The electrons' responses are plain r²SCAN's. The spectrum is of independent electrons on a finer mesh, with the empty bands raised by HSE06's shift. Tauc's line is fitted where α is 30,000 to 200,000 per cm, and no gap is given where it ends well below the cells' lowest transitions. The index is at 633 nm, from ε∞ in a finite field, with that spectrum's dispersion.", "check_against_measurements": {"summary": "Against measurements on dense films and bulk glasses of oxides and oxynitrides, this method's mean error, and its root-mean-square error in a change, were: density 1% low and 5% (45 cases); Young's modulus 18% low and 21% (29 cases); index 1% high and 3% (34 cases); dielectric constant κ 3% low and 37% (76 cases); Tauc gap 13% low and 23% (31 cases, and 1 with no value). Over amorphous materials of all sorts, they were 1% high and 2% for 50 bond lengths, and 1% high and 13% for 53 coordination numbers. No formation energy or thermal conductivity was compared.", "properties": {"density": {"bar": "met", "least_change_taken_as_resolved": "12%"}, "Young's modulus": {"bar": "missed, with an error in a change of 21% (23% among films), against a bar of 11% and 64% for predicting no change", "least_change_taken_as_resolved": "26%"}, "refractive index": {"bar": "missed, with an error in a change of 4.1% among films, against a bar of 3.5% and 19% for predicting no change", "least_change_taken_as_resolved": "7%"}, "dielectric constant κ": {"bar": "missed, with an error in a change of 37% (45% among films), against a bar of 15% and 90% for predicting no change", "least_change_taken_as_resolved": "57%"}, "Tauc gap": {"bar": "missed, with an error in a change of 23%, against a bar of 9% and 39% for predicting no change", "least_change_taken_as_resolved": "26%"}, "mean bond length": {"bar": "missed, with an error in a change of 2.7% among films, against a bar of 2% and 22% for predicting no change", "least_change_taken_as_resolved": "4%"}, "mean coordination number": {"bar": "missed, with an error in a change of 13% (15% among films), against a bar of 10% and 69% for predicting no change", "least_change_taken_as_resolved": "17%"}}}, "atoms_in_the_cell": {"B": 20, "O": 62, "P": 4, "Si": 11}, "density_g_per_cm3": 2.191, "youngs_modulus_gpa": 38.354, "mean_coordination": 3.457, "mean_bond_length_angstrom": 1.483, "formation_energy_ev_per_atom": -2.643, "static_dielectric_constant": 3.914, "refractive_index": 1.497, "tauc_gap_ev": 7.796, "bulk_modulus_gpa": 19.258, "shear_modulus_gpa": 16.418, "electronic_dielectric_constant": 2.217, "hse06_gap_between_levels_at_gamma_ev": 7.398, "failures": [], "structure_from_the_learned_potential": {"cubic_cell_side_angstrom": 10.766, "positions_angstrom": {"B": [[1.274, 5.839, 6.174], [10.702, 9.385, 2.243], [8.308, 0.132, 8.998], [0.072, 0.148, 4.149], [7.28, 4.713, 4.018], [9.664, 6.586, 6.209], [2.2, 10.75, 8.051], [2.886, 0.817, 2.164], [10.586, 10.095, 8.426], [6.763, 9.869, 4.933], [2.225, 3.6, 6.763], [7.324, 0.086, 0.44], [3.845, 1.724, 7.104], [2.714, 2.992, 3.239], [1.142, 2.411, 5.096], [7.998, 6.37, 8.087], [5.572, 9.515, 1.161], [6.837, 3.975, 6.279], [7.87, 7.116, 0.459], [6.426, 7.538, 9.372]], "O": [[0.331, 9.101, 0.979], [4.89, 8.989, 2.207], [5.771, 7.61, 6.367], [6.885, 9.893, 1.319], [7.477, 3.284, 7.274], [2.643, 6.454, 2.824], [3.426, 3.032, 7.099], [4.574, 5.499, 1.55], [7.925, 5.311, 8.963], [7.154, 3.706, 5.006], [3.291, 7.446, 0.532], [4.882, 3.088, 1.037], [10.67, 8.955, 9.161], [9.392, 10.737, 8.218], [10.518, 5.479, 1.794], [1.146, 2.79, 6.4], [9.689, 7.559, 5.271], [8.316, 10.563, 10.327], [8.858, 3.67, 1.0], [0.489, 10.468, 2.905], [2.208, 5.143, 0.82], [10.749, 5.86, 6.603], [2.857, 0.215, 0.96], [4.433, 1.431, 9.916], [8.941, 7.832, 0.069], [5.159, 7.616, 8.844], [3.235, 8.577, 4.2], [1.942, 3.243, 4.305], [7.49, 7.569, 8.491], [4.97, 9.81, 10.726], [5.19, 1.503, 6.94], [1.644, 6.687, 5.178], [7.124, 0.622, 8.484], [6.748, 1.33, 0.5], [3.484, 0.256, 3.265], [9.772, 8.584, 2.859], [7.635, 9.043, 4.305], [6.781, 6.011, 4.374], [2.969, 0.689, 7.169], [6.293, 3.381, 9.64], [5.94, 4.985, 6.62], [9.98, 10.17, 4.906], [5.309, 9.714, 7.598], [6.337, 4.167, 2.756], [0.509, 6.773, 10.382], [8.594, 4.728, 3.466], [5.449, 9.979, 4.583], [2.73, 10.293, 9.234], [8.909, 2.897, 9.418], [6.609, 7.376, 10.696], [0.893, 10.58, 7.744], [0.099, 4.138, 10.329], [3.885, 3.764, 3.2], [10.415, 1.733, 0.322], [2.44, 2.105, 2.266], [4.227, 6.152, 4.868], [7.933, 6.105, 1.351], [3.377, 8.109, 7.11], [0.495, 1.353, 4.598], [8.497, 6.262, 6.838], [7.172, 10.639, 5.987], [2.157, 4.955, 6.737]], "P": [[9.814, 2.999, 10.703], [3.167, 6.277, 1.374], [4.79, 8.25, 7.442], [4.98, 4.114, 2.169]], "Si": [[5.642, 2.269, 10.583], [6.196, 0.27, 7.209], [9.239, 8.816, 4.38], [7.635, 3.723, 8.803], [10.488, 8.189, 10.553], [5.692, 6.181, 5.539], [0.63, 5.409, 0.437], [2.973, 6.998, 4.35], [3.718, 0.017, 10.386], [8.963, 5.024, 1.958], [4.269, 9.626, 3.55]]}}, "structure_relaxed_by_dft": {"cubic_cell_side_angstrom": 10.754, "positions_angstrom": {"B": [[1.276, 5.856, 6.213], [10.71, 9.366, 2.232], [8.306, 0.134, 8.998], [0.086, 0.149, 4.143], [7.259, 4.704, 4.0], [9.659, 6.615, 6.23], [2.208, 10.726, 8.014], [2.87, 0.821, 2.154], [10.579, 10.07, 8.389], [6.752, 9.854, 4.92], [2.229, 3.608, 6.789], [7.32, 0.09, 0.455], [3.851, 1.729, 7.101], [2.707, 2.999, 3.241], [1.149, 2.408, 5.11], [7.975, 6.373, 8.082], [5.564, 9.484, 1.158], [6.822, 3.958, 6.266], [7.863, 7.116, 0.458], [6.396, 7.542, 9.378]], "O": [[0.35, 9.074, 0.966], [4.879, 8.962, 2.209], [5.745, 7.603, 6.367], [6.876, 9.869, 1.315], [7.473, 3.276, 7.263], [2.643, 6.444, 2.807], [3.431, 3.036, 7.131], [4.569, 5.502, 1.539], [7.902, 5.306, 8.95], [7.123, 3.687, 4.985], [3.282, 7.449, 0.524], [4.877, 3.092, 1.038], [10.663, 8.933, 9.13], [9.384, 10.72, 8.205], [10.528, 5.456, 1.79], [1.155, 2.794, 6.413], [9.686, 7.559, 5.263], [8.324, 10.577, 10.331], [8.874, 3.642, 1.006], [0.508, 10.453, 2.895], [2.219, 5.14, 0.805], [10.753, 5.934, 6.686], [2.838, 0.22, 0.946], [4.425, 1.421, 9.902], [8.926, 7.844, 0.064], [5.129, 7.614, 8.834], [3.224, 8.561, 4.199], [1.948, 3.249, 4.317], [7.457, 7.567, 8.494], [4.956, 9.788, 10.713], [5.198, 1.506, 6.93], [1.633, 6.655, 5.167], [7.111, 0.606, 8.489], [6.727, 1.328, 0.524], [3.476, 0.252, 3.25], [9.773, 8.568, 2.846], [7.625, 9.03, 4.288], [6.769, 6.007, 4.372], [2.981, 0.687, 7.144], [6.287, 3.367, 9.632], [5.936, 4.979, 6.616], [9.965, 10.162, 4.885], [5.299, 9.704, 7.593], [6.326, 4.178, 2.746], [0.491, 6.749, 10.349], [8.581, 4.727, 3.459], [5.434, 9.962, 4.579], [2.73, 10.277, 9.203], [8.899, 2.893, 9.413], [6.587, 7.389, 10.704], [0.899, 10.552, 7.702], [0.108, 4.114, 10.312], [3.883, 3.772, 3.19], [10.416, 1.712, 0.298], [2.432, 2.111, 2.269], [4.214, 6.14, 4.861], [7.947, 6.078, 1.318], [3.359, 8.124, 7.099], [0.521, 1.343, 4.603], [8.48, 6.286, 6.834], [7.163, 10.616, 5.983], [2.151, 4.962, 6.776]], "P": [[9.814, 2.979, 10.686], [3.167, 6.278, 1.36], [4.77, 8.25, 7.437], [4.972, 4.12, 2.162]], "Si": [[5.627, 2.262, 10.577], [6.195, 0.268, 7.206], [9.229, 8.803, 4.364], [7.625, 3.715, 8.794], [10.478, 8.176, 10.526], [5.676, 6.176, 5.536], [0.64, 5.392, 0.422], [2.957, 6.981, 4.339], [3.704, 0.007, 10.369], [8.97, 5.005, 1.953], [4.255, 9.61, 3.544]]}}, "run_times": ["melt and quench on the learned potential PET-MAD-S 1.6 (with VASP's single points, to correct its pressure), 6 runs (97 to 102 atoms): 6,607 to 7,105 s each on 4 vCPUs (AMD EPYC).", "r²SCAN+rVV10 relaxation in VASP, 6 runs (97 to 102 atoms): 278 to 677 s each on 16 vCPUs (AMD EPYC, Intel Xeon).", "r²SCAN response to a field in VASP, 4 runs (97 to 99 atoms): 1,355 to 3,193 s each on 16 vCPUs (AMD EPYC).", "r²SCAN+rVV10 force constants in VASP, 4 runs (97 to 99 atoms): 450 to 1,608 s each on 16 vCPUs (AMD EPYC, Intel Xeon).", "r²SCAN+rVV10 elastic constants in VASP, 6 runs (97 to 102 atoms): 678 to 1,790 s each on 16 vCPUs (AMD EPYC, Intel Xeon).", "HSE06 levels in VASP, 4 runs (97 to 99 atoms): 92 to 203 s each on 16 vCPUs (AMD EPYC, Intel Xeon).", "r²SCAN optical spectrum in VASP, 4 runs (97 to 99 atoms): 551 to 809 s each on 16 vCPUs (AMD EPYC).", "r²SCAN response to a field in VASP (again, by damped steps, as the Born charges had missed their sum rule), 2 runs (97 to 99 atoms): 1,861 to 2,899 s each on 16 vCPUs (AMD EPYC)."]}